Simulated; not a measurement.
{"formula": "SnMoF5", "space_group": "C2/c", "property": "surface energy and band edges", "of": {"face": "(1 1 0)", "termination": "Sn, with 2 F at 0.64 Å beneath it as cut"}, "method": {"name": "r²SCAN+U (U = 2.7 eV on Mo) on a slab, with HSE06 for the band edges that are marked so", "program": "dft", "known_error": "Magnets with a gap are untested, and on ten faces of other crystals ionisation energies were on average 0.8 eV too low in r²SCAN and 0.4 eV off in HSE06, and up to 1.7 and 1.1 too low. No slab in those tests had a U."}, "notes": ["The slab was started in the crystal's magnetic order, and no other was tried at the face.", "The moments are sizes, for each element's outermost atoms, however deep those lie. Each is within a sphere whose radius is about 0.4 of its atom's shortest bond, so a change in that bond at the face changes the value by that alone.", "The cut breaks 4.9 Sn–F (2.33 Å) bonds per nm², for the two new faces together.", "With a U, the d or f electrons at a face may have several states, and no other was sought.", "The slab is bare and stoichiometric. A learned potential (PET-OMat) chose its cut and starting positions, from which r²SCAN+U relaxed it, with its middle held. A reconstruction may have been missed.", "The values leave out spin–orbit coupling.", "The remaining notes are on the crystal's structure and ground state.", "The gap in r²SCAN+U may be too narrow, but a U on Mo or W can also open a gap in a crystal that is really a metal.", "r²SCAN+U can choose the wrong magnetic order, or give one to a crystal that really has none."], "caution": "Some of these results are doubtful; see the notes after them.", "values": {"surface_energy_J_per_m2": null, "ionisation_energy_eV": 5.73, "electron_affinity_eV": 2.01, "ionisation_energy_hse06_eV": 5.52, "electron_affinity_hse06_eV": 1.67, "gap_at_face_eV": 3.72, "tensile_surface_stress_averaged_over_directions_N_per_m": 0.2, "outer_atoms_move_out_from_slab_middle_A": {"Sn": -0.1}, "moment_within_spheres_of_topmost_atoms_μB": {"Mo": 1.74}, "their_moment_within_spheres_in_the_crystal_μB": {"Mo": 1.75}}, "structure": {"cell": {"a": 7.388, "b": 7.553, "c": 7.712, "beta": 98.44}, "sites": [["Sn", "4e", 0, 0.5402, 0.25], ["Mo", "4a", 0, 0, 0], ["F", "4e", 0, 0.1028, 0.25], ["F", "8f", 0.0974, 0.2369, 0.6168], ["F", "8f", 0.2702, 0.0703, 0.0103]], "relaxed_in": "r²SCAN+U (U = 2.7 eV on Mo)", "starting_structure": "a calculated one from the Alexandria database", "slab": {"atoms": 42, "thickness_A": 15.8, "surface_cell": {"a": 5.28, "b": 7.71, "gamma": 84.1}}}, "ground_state": {"method": "r²SCAN+U", "program": "dft", "energy_above_hull_meV_per_atom": 25, "magnetic_order": "antiferromagnetic"}, "notes_on_the_results": {"notes": ["Relaxed in a learned potential, the crystal would itself distort in this face's cell. That may have lowered the surface energy by up to 0.02 J/m², so it isn't given as a value. The slab's free planes may have distorted too, so its other values are less sure.", "The face is weakly bound and r²SCAN+U lacks long-range dispersion forces, so its surface energy may be too low.", "The remaining notes are on the crystal's structure and ground state.", "The crystal's relaxation moved far from the starting structure."]}, "run_times": {"this_property": ["The learned potential PET-OMat, first guess at the structure, which DFT may not use (14 atoms): 9 s on 4 vCPUs (Intel Xeon).", "The learned potential PET-OMat, screening and relaxations of candidate slabs, 4 runs: from 87 s (at most 96 atoms, 1 face) to 7.2 min (at most 96 atoms, 13 faces) on 16 vCPUs (AMD EPYC), summing to 18 min.", "r²SCAN+U relaxation in a fixed cell (28 atoms, 12 k-points, spin-polarised, cell with vacuum, 5 steps): 80 s on 4 vCPUs (AMD EPYC 9R45).", "r²SCAN+U relaxation in a fixed cell, 5 runs (spin-polarised, cell with vacuum): from 27 s (42 atoms, 9 k-points, 5 steps) to 3.8 min (70 atoms, 9 k-points, 8 steps) on 16 vCPUs, summing to 9.9 min.", "r²SCAN+U single point, 2 runs (spin-polarised): 27 s (14 atoms, 60 k-points) and 53 s (28 atoms, 12 k-points, cell with vacuum) on 4 vCPUs (Intel Xeon 6975P-C).", "r²SCAN+U single point, 9 runs (spin-polarised): from 11 s (14 atoms, 63 k-points) to 96 s (70 atoms, 9 k-points, cell with vacuum) on 16 vCPUs, summing to 6.4 min.", "r²SCAN+U single point with band energies, 3 runs (spin-polarised, cell with vacuum): from 2.4 min to 4.0 min (both of those: 70 atoms, 9 k-points, bands at 20 k-points) on 16 vCPUs (Intel Xeon), summing to 8.9 min.", "r²SCAN+U single point with band energies, 2 runs (14 atoms, bands at 1 k-point, spin-polarised): 19 s (30 k-points) and 31 s (45 k-points) on 4 vCPUs (Intel Xeon).", "HSE06 single point with band energies (14 atoms, 30 k-points, bands at 2 k-points, spin-polarised): 18 s on 16 vCPUs (AMD EPYC).", "PBEsol+U single point (14 atoms, 16 k-points, spin-polarised): 10 s on 4 vCPUs (AMD EPYC).", "HSE06 single point (14 atoms, 30 k-points, spin-polarised): 2.5 min on 16 vCPUs (AMD EPYC).", "HSE06 single point, 2 runs (spin-polarised, cell with vacuum): 75 s (28 atoms, 6 k-points) and 1.9 min (42 atoms, 4 k-points) on 16 vCPUs.", "Together these used 13 vCPU-hours.", "These runs were for 3 cuts of its faces together."]}}